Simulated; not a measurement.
{"formula": "MgZr3NiIr2Al2", "space_group": "Amm2", "property": "orbital make-up of the electronic states", "method": {"name": "r²SCAN, with Löwdin's projections of the states", "program": "our DFT code", "known_error": "In our tests on 61 crystals, our DFT code and VASP agreed within 0.05 eV on a centre and 1 point on a share nine times in ten, but another choice of orbitals often changes a share by 10 to 60% of itself, and typically moves a centre by 0.1 eV, or by 0.3 for an early metal's d and 0.7 for a metal's p."}, "notes": ["Our DFT code projects the states on free atoms' orbitals, made orthogonal by Löwdin's method, and our own script averages over energy, so counts and shares are approximate.", "A shell's centre is the mean energy of the middle 80% of its filled states, over all its element's atoms, and its marks are the means around their 10% and 90% points. Its count includes its share of the bonds, so a formally empty shell has one too.", "Energies are from the Fermi level, and states are counted down to −12 eV, or −17 for Zr 4d and Al 3p. A shell may have gaps between its marks, so its centre is a mean and needn't be a level. Weight in a distant band can pull a mark far out, and the centre too.", "Densities of states are of both spins, and are converged to about 5%, except beside narrow peaks and in dips. Those at the Fermi level are averaged over about 0.1 eV, so beside a steep edge they take in its tail.", "The rest of the states lies in shells that aren't named, such as most elements' outer s, or in no orbital, as between the atoms. Most metals' empty p shells aren't projected on, so their neighbours' counts and shares take in part of that weight.", "These states are calculated without spin–orbit coupling, which would split Ir 5d."], "structure": {"cell": {"a": 3.482, "b": 12.393, "c": 7.194}, "sites": [["Mg", "2a", 0, 0, 0], ["Zr", "2b", 0.5, 0, 0.3545], ["Zr", "4e", 0.5, 0.2078, 0.9615], ["Ni", "2b", 0.5, 0, 0.7378], ["Ir", "4d", 0, 0.1694, 0.2604], ["Al", "4d", 0, 0.1229, 0.6343]], "relaxed_in": "r²SCAN", "starting_structure": "a calculated one from the Open Quantum Materials Database"}, "values": {"filled_shells": {"Zr 4d": {"electrons_per_atom": 3.1, "centre_eV": -2.55, "lower_mark_eV": -5.0, "upper_mark_eV": -0.3}, "Ni 3d": {"electrons_per_atom": 8.9, "centre_eV": -2.11, "lower_mark_eV": -3.1, "upper_mark_eV": -1.1}, "Ir 5d": {"electrons_per_atom": 8.0, "centre_eV": -3.16, "lower_mark_eV": -4.4, "upper_mark_eV": -1.6}, "Al 3p": {"electrons_per_atom": 2.4, "centre_eV": -3.1, "lower_mark_eV": -6.0, "upper_mark_eV": -0.4}}, "states_at_the_fermi_level_per_eV_per_atom": 0.57, "mean_states_per_eV_per_atom_in_ranges_from_the_fermi_level": {"−1.5 to 0 eV": 0.62, "−0.3 to 0 eV": 0.7, "0 to 0.3 eV": 0.45, "0 to 1.5 eV": 0.52}, "shares_at_the_fermi_level_percent": {"Zr 4d": 43, "Al 3p": 17, "Ir 5d": 14, "Ni 3d": 8, "the rest": 19}, "states_at_the_fermi_level_per_eV_per_atom_of_its_element": {"Zr 4d": 0.72, "Ni 3d": 0.4, "Ir 5d": 0.36, "Al 3p": 0.43}}, "ground_state": {"method": "r²SCAN", "program": "our DFT code", "energy_above_hull_meV_per_atom": 28, "magnetic_order": "none"}, "notes_on_the_results": {"notes": ["Within 1.5 eV of the Fermi level the density of states, per eV and atom and averaged over about 0.1 eV, is highest (0.92) at the upper end of that range. Within 1.5 eV of the Fermi level it is lowest (0.24) at +0.65 eV."]}, "run_times": {"this_property": ["Our DFT code, r²SCAN single point with density of states (9 atoms, 360 k-points, 2,299-point k-mesh for the density of states): 45 s on 16 vCPUs (AMD EPYC)."]}}